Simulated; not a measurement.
{"formula": "Ti6TaIr5", "space_group": "Immm", "property": "relaxed structure and formation energy", "method": {"name": "r²SCAN", "program": "dft", "known_error": "On alloys and other crystals with few anions or none in our tests, it missed measured formation enthalpies by 0.05 eV per atom and volumes by 1.5% on average. Its competing phases and elements may have used any of our builds. Put on one zero, their energies agreed within 0.13 meV per atom in nine of ten, but about one magnetic run in fifty ended in another state."}, "notes": ["A learned potential took the relaxation's first steps, and DFT finished it. No distortion of lower symmetry was looked for, except any that an order of spins or orbitals brings, so the crystal may be unstable against one.", "The values with spin–orbit coupling rest on a further run, with no atom moved. All the others leave it out.", "The hull is built from a list of measured and predicted phases of these elements, in the same method. Most of those were relaxed by a learned potential and then loosely by DFT, which in a few left the potential's cell as it was.", "In our tests the cohesive energies of 22 transition metals missed by 0.4 eV per atom on average, and a compound carries its elements' errors in proportion.", "The states at the Fermi level are averaged over about 0.1 eV.", "A label such as Ti1 counts that element's sites, in the structure's order.", "The formation energy is relative to ω-Ti (lower in r²SCAN than its usual form), bcc Ta and fcc Ir."], "values": {"formation_energy_eV_per_atom": -0.833, "energy_above_hull_meV_per_atom": 19, "cohesive_energy_eV_per_atom": 6.81, "band_gap_eV": 0.0, "states_at_fermi_level_per_eV_per_atom": 0.45, "unenhanced_sommerfeld_coefficient_mJ_per_K2_per_mol_of_atoms": 1.07, "density_g_per_cm3": 13.11, "volume_Å3_per_atom": 15.09, "magnetic_order": "none", "formation_energy_with_spin_orbit_eV_per_atom": -0.831, "band_gap_with_spin_orbit_eV": 0.0, "states_at_fermi_level_with_spin_orbit_per_eV_per_atom": 0.47, "dimensions_of_bonding": 3, "is_polar": false, "nearest_neighbours_Å": {"Ti–Ir": 2.64, "Ti–Ta": 2.69}, "neighbours": {"Ti1": "6 Ir (2 at 2.68, 2 at 2.70 and 2 at 2.75 Å), 2 Ta at 2.69 Å and 6 Ti (4 at 3.06, 1 at 3.22 and 1 at 3.25 Å)", "Ti2": "7 Ir at 2.64 to 2.71 Å, 1 Ta at 2.70 Å and 6 Ti at 3.04 to 3.26 Å", "Ta": "8 Ti (4 at 2.69 and 4 at 2.70 Å) and 6 Ir (4 at 3.10 and 2 at 3.24 Å)", "Ir1": "8 Ti (4 at 2.70 and 4 at 2.71 Å), 4 Ir at 3.03 Å and 2 Ta at 3.24 Å", "Ir2": "8 Ti (2 at 2.64, 4 at 2.69 and 2 at 2.75 Å), 2 Ir at 3.03 Å and 2 Ta at 3.10 Å", "Ir3": "8 Ti (2 at 2.68, 4 at 2.70 and 2 at 2.71 Å) and 4 Ir at 3.03 Å"}, "lowest_mixture_of_other_formulas": [{"formula": "TiIr", "space_group": "Cmmm", "share_of_atoms": 0.556, "formation_energy_eV_per_atom": -0.957, "structure_is_from": "OQMD"}, {"formula": "Ti2Ir", "space_group": "I4/mmm", "share_of_atoms": 0.333, "formation_energy_eV_per_atom": -0.781, "structure_is_by_analogy": true}, {"formula": "Ta3Ir", "space_group": "Pm-3n", "share_of_atoms": 0.111, "formation_energy_eV_per_atom": -0.542, "structure_is_by_analogy": true}], "energy_above_that_mixture_meV_per_atom": 19}, "structure": {"cell": {"a": 4.317, "b": 6.471, "c": 12.962}, "sites": [["Ti", "4g", 0, 0.2488, 0], ["Ti", "8l", 0, 0.2516, 0.3326], ["Ta", "2b", 0, 0.5, 0.5], ["Ir", "2c", 0.5, 0.5, 0], ["Ir", "4i", 0, 0, 0.172], ["Ir", "4j", 0.5, 0, 0.3358]], "relaxed_in": "r²SCAN", "before_relaxation": {"source": "a guess, made by putting other elements into a known structure and scaling its cell", "space_group": "Immm", "cell": {"a": 4.388, "b": 6.39, "c": 13.135}, "sites": [["Ti", "4g", 0, 0.2499, 0], ["Ti", "8l", 0, 0.2505, 0.3332], ["Ta", "2b", 0, 0.5, 0.5], ["Ir", "2c", 0.5, 0.5, 0], ["Ir", "4i", 0, 0, 0.1702], ["Ir", "4j", 0.5, 0, 0.3334]]}}, "notes_on_the_results": {"notes": ["Another structure of this formula, one from Alexandria in space group Cmmm, lies 8 meV per atom above the crystal.", "No lower state came from starting with parallel spins."]}, "run_times": {"relaxation_and_ground_state": ["The learned potential PET-MAD, first guess at the structure, which DFT may not use (12 atoms): 14 s on 4 vCPUs (AMD EPYC).", "r²SCAN single point, 5 runs (12 atoms): from 16 s (48 k-points, spin-polarised) to 41 s (480 k-points) on 4 vCPUs (Intel Xeon), summing to 2.3 min.", "r²SCAN relaxation, 2 runs (12 atoms): 18 s (192 k-points, 7 steps) and 18 s (480 k-points, 5 steps) on 16 vCPUs (Intel Xeon).", "r²SCAN single point with band energies (12 atoms, 243 k-points, bands at 220 k-points): 12 s on 16 vCPUs (Intel Xeon).", "r²SCAN single point with density of states (12 atoms, 135 k-points, 1,080-point k-mesh for the density of states): 14 s on 16 vCPUs (Intel Xeon).", "r²SCAN+SOC single point with density of states (12 atoms, 135 k-points, 1,080-point k-mesh for the density of states): 29 s on 16 vCPUs (AMD EPYC).", "Together these used 34 vCPU-minutes."]}}